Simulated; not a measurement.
{"formula": "K2La4Cu4S9", "space_group": "C2/m", "property": "refractive index and optical absorption", "method": {"name": "r²SCAN by independent particles, moved to HSE06's gap, without excitons, local fields, phonons or spin–orbit coupling", "program": "dft", "known_error": "In our tests on 54 crystals with direct gaps over 1.2 eV, it missed the refractive index measured below the gap by 3% on average, while Abbe numbers were about a quarter too high, and absorption near the edge was often only half the measured."}, "notes": ["r²SCAN misplaces the f levels of La, so the transitions from or to them are unreliable.", "The onsets share the error of HSE06's gap. In our tests on 80 compounds of Cu or Ag, HSE06 missed the measured gap by 0.35 eV on average, and was usually too narrow.", "Coordinates of k are in the reciprocal axes of the conventional cell.", "The remaining notes are on the crystal's structure and ground state.", "r²SCAN puts Cu's and Ag's filled d levels too high, so such a compound's gap is typically 0.6 to 1.1 eV too narrow, and can close."], "caution": "Some of these results are doubtful; see the notes after them.", "structure": {"cell": {"a": 13.988, "b": 4.087, "c": 16.809, "beta": 108.37}, "sites": [["K", "4i", 0.0219, 0, 0.7796], ["La", "4i", 0.2172, 0, 0.607], ["La", "4i", 0.3435, 0, 0.9432], ["Cu", "4i", 0.2525, 0, 0.2231], ["Cu", "4i", 0.438, 0, 0.5917], ["S", "2a", 0, 0, 0], ["S", "4i", 0.1385, 0, 0.4227], ["S", "4i", 0.3056, 0, 0.1047], ["S", "4i", 0.3394, 0, 0.7758], ["S", "4i", 0.3933, 0, 0.3472]], "relaxed_in": "r²SCAN", "starting_structure": "a guess, made by putting other elements into another crystal's structure, and relaxing or resizing it with learned potentials"}, "values": {"refractive_index_at_long_wavelengths": 2.44, "electronic_permittivity": 5.96, "refractive_index_at_589_nm": 2.66, "refractive_index_at_589_nm_by_polarisation": {"at 32° from c": 2.61, "at 50° from a": 2.66, "along b": 2.7}, "birefringence_at_long_wavelengths": 0.064, "birefringence_at_589_nm": 0.096, "abbe_number": null, "onset_of_direct_absorption_at_1_per_μm_eV": 2.59, "onset_above_band_gap_eV": 0.78, "onset_of_direct_absorption_at_10_per_μm_eV": 3.14, "direct_absorption_at_589_nm_per_μm": 0.35, "efficiency_of_an_ideal_solar_cell_0.5_μm_thick_by_direct_absorption_percent": 10.3}, "ground_state": {"method": "r²SCAN", "program": "dft", "energy_above_hull_meV_per_atom": 26, "magnetic_order": "none"}, "notes_on_the_results": {"notes": ["Every transition is moved up by 0.72 eV, which makes the least direct gap 1.97 eV, as in HSE06. The band gap in HSE06 is 1.81 eV, and without phonons nothing is absorbed between the two.", "The transition across r²SCAN's least direct gap, at the zone-boundary point k = (1, 0, −0.5), is forbidden or nearly so: its Kane energy 2|p|²/m is under 0.01 eV. The first transition at that point whose mean Kane energy is 1 eV or more lies 1.63 eV higher.", "Direct absorption that is under 1 per μm, but can still matter in a thick piece, begins at the least direct gap of 1.97 eV.", "The polarisations' onsets lie close together: their spread, from where one reaches 1 per μm to where all do, is 0.06 eV.", "Up to 9 eV, the mean ε₂, smoothed by 0.1 eV, has peaks of 7.2 at 3.9 eV, 6.4 at 6.8 eV and 6.3 at 8.4 eV.", "Light of 589 nm lies above the direct gap, so the index there is the real part of a complex one, which we haven't tested and which can change fast with the wavelength. The mean index rises by 0.2710 from 656 to 486 nm, for an Abbe number of 6.1, which doesn't count, since the crystal absorbs at or near those wavelengths.", "Sunlight (AM1.5G) offers 19.4 mA/cm² above the band gap of 1.81 eV, of which a film 500 nm thick on a mirror, with no reflection at its front, absorbs 7.5 by direct transitions. With only the radiative loss of a perfect absorber with that gap, a film's efficiency would be 10.3%."]}, "run_times": {"this_property": ["HSE06 single point with band energies (19 atoms, 40 k-points, bands at 2 k-points): 33 s on 32 vCPUs (Intel Xeon).", "r²SCAN single point with independent-particle optics (19 atoms, 48 k-points, 228 bands, k·p interpolation between the k-points): 3.6 min on 4 vCPUs (Intel Xeon).", "r²SCAN single point with independent-particle optics (19 atoms, 48 k-points, 1 k-point for the optics, 77 empty bands): 75 s on 4 vCPUs (Intel Xeon).", "Together these used 37 vCPU-minutes."]}}